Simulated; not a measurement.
{"material": "amorphous Hf₆₄Si₂₂Zr₁₄ oxide", "nominal_atomic_percent": {"Hf": 21.33, "O": 66.67, "Si": 7.33, "Zr": 4.67}, "how_its_cells_were_made": "The learned potential PET-MAD-S 1.6 cooled 6 melts of about 100 atoms (starting temperature 4100 to 4500 K) at 90 to 99 K/ps, with its pressure corrected to DFT's, to 45% of their starting temperature, and then to 300 K in a few ps. VASP, in r²SCAN+rVV10 without spin, then relaxed each glass's atoms and volume at 0 K. Springs kept the hot anions from pairing. So fast a quench leaves more disorder than a real glass has, and the composition may really crystallise or unmix.", "cell": "Number 1 of 6. One cell's values scatter about the glass's.", "atoms_in_the_cell": {"Hf": 21, "O": 66, "Si": 7, "Zr": 5}, "structure": {"method": "A learned potential's quench, last relaxed in r²SCAN+rVV10 by our DFT code.", "cubic_cell_side_angstrom": 10.781, "positions_angstrom": {"Hf": [[8.4, 9.85, 5.48], [6.13, 6.07, 10.11], [4.93, 10.55, 10.43], [8.81, 0.55, 0.27], [5.73, 7.97, 5.2], [0.13, 7.48, 8.21], [10.48, 2.78, 2.02], [3.07, 7.05, 10.66], [8.1, 6.17, 6.51], [7.62, 3.16, 10.06], [0.83, 6.82, 4.89], [10.34, 4.09, 7.54], [3.59, 9.13, 2.45], [10.66, 5.11, 10.63], [7.49, 9.1, 8.54], [3.66, 8.55, 8.0], [5.15, 3.54, 3.86], [8.18, 2.99, 5.23], [7.2, 8.78, 1.17], [2.84, 1.51, 3.68], [2.45, 1.37, 7.58]], "O": [[7.98, 7.29, 2.39], [4.45, 6.86, 9.19], [3.36, 3.3, 10.09], [0.75, 3.34, 0.29], [10.19, 6.71, 3.57], [6.66, 9.6, 4.22], [10.56, 9.28, 9.33], [5.73, 7.34, 1.02], [9.19, 9.26, 0.73], [5.63, 5.32, 2.95], [6.85, 5.9, 8.2], [5.76, 3.91, 9.2], [8.89, 7.7, 7.77], [7.37, 7.74, 10.1], [10.71, 0.82, 1.17], [6.81, 8.99, 6.67], [8.55, 2.46, 0.99], [7.26, 4.83, 0.53], [5.31, 9.47, 8.75], [10.47, 10.51, 5.95], [7.75, 0.06, 1.88], [8.7, 10.57, 7.55], [7.08, 10.22, 10.32], [4.04, 8.09, 6.18], [9.79, 4.73, 1.66], [4.28, 2.61, 7.71], [0.94, 0.14, 3.49], [2.16, 1.15, 5.59], [8.14, 7.64, 5.03], [2.04, 7.77, 9.0], [2.65, 0.26, 1.74], [3.43, 10.21, 4.11], [0.93, 8.12, 6.46], [3.97, 3.06, 2.32], [9.66, 2.2, 6.61], [1.83, 8.28, 3.98], [9.41, 9.27, 3.77], [5.74, 1.78, 10.31], [5.37, 10.04, 1.73], [6.97, 2.89, 3.22], [8.08, 5.04, 4.52], [7.84, 0.94, 4.96], [4.88, 1.46, 3.93], [8.46, 1.53, 9.39], [6.08, 6.14, 5.87], [8.37, 4.2, 6.92], [3.59, 5.14, 6.82], [9.32, 4.1, 9.37], [3.24, 7.13, 1.97], [1.8, 5.18, 4.88], [4.98, 7.73, 3.35], [2.64, 10.15, 7.28], [3.41, 3.28, 4.96], [4.36, 5.45, 0.72], [0.92, 9.17, 1.15], [3.64, 0.93, 9.35], [1.53, 3.43, 6.94], [3.59, 9.04, 0.15], [0.51, 5.51, 8.68], [10.44, 7.13, 10.57], [0.53, 1.1, 8.17], [1.75, 5.64, 0.45], [1.54, 2.82, 2.7], [6.15, 3.37, 5.72], [10.26, 5.86, 6.43], [9.46, 3.06, 3.68]], "Si": [[10.54, 8.71, 0.06], [4.57, 2.5, 9.36], [2.56, 4.24, 5.95], [8.97, 7.73, 3.59], [10.06, 0.72, 7.21], [1.06, 10.66, 1.89], [4.81, 6.48, 2.12]], "Zr": [[5.44, 4.55, 7.19], [1.68, 9.86, 5.3], [2.68, 3.86, 1.0], [7.98, 4.66, 2.58], [6.55, 0.6, 3.35]]}}, "density": {"method": "The volume that VASP's r²SCAN+rVV10 gave after the learned potential's quench.", "known_error": "It was 4% from the measured density (root mean square) in 45 oxide glasses and dense films.", "g_per_cm3": 7.23}, "thermal_conductivity": {"method": "Calculated by the harmonic theory of Allen and Feldman, in r²SCAN+rVV10 without spin, by our plane-wave PAW DFT code. That relaxed the cell's atoms again at its volume, to 0.003 eV/Å, and found its force constants by perturbation theory, at 500 eV and Γ. They were interpolated to 4×4×4 wavevectors, with the long-ranged forces of the Born charges. A mode's diffusivity sums its couplings to the others by the heat flux, and we gave that sum's delta function a Gaussian's standard deviation of 1.2 meV, which is four spacings of the lower half of the modes. The modes have Bose–Einstein statistics, and the structure is frozen at every temperature. Anharmonicity, the long free paths of sound waves, any electrons' heat and a film's interfaces are left out.", "known_error": "It usually reads low, and it failed its check on films. For about 55 bulk oxide glasses at room temperature, it gave a median 0.8 of the measured value, and 0.65 to 1.1 for eight in ten. About a quarter of those were measured as diffusivities, which we multiplied by our own heat capacities. For 19 oxide and nitride films the median was 0.8 too, but that range was 0.5 to 1.6, and it predicted the changes between one laboratory's films no better than assuming none. In–Zn and In–Ga–Zn oxides read 0.45 to 0.75, and no oxide of Hf or Zr could be checked. Other temperatures are nearly unchecked, and the cold values can be much lower still, as Si₃N₄'s was at 100 K.", "at_300_k_w_per_m_k": 0.708, "along_x_y_and_z_at_300_k_w_per_m_k": [0.708, 0.721, 0.694], "by_temperature_w_per_m_k": {"100 K": 0.346, "150 K": 0.476, "200 K": 0.577, "250 K": 0.652, "300 K": 0.708, "400 K": 0.778, "500 K": 0.819, "600 K": 0.843}}, "dielectric_response": {"method": "Perturbation theory in r²SCAN+rVV10 by our DFT code, on a shifted 2×2×2 mesh, with the ions' part from the harmonic modes at Γ. One soft mode can dominate that part in a cell.", "known_error": "These weren't themselves checked against measurements. In 356 oxide cells both constants were a median 2% above those of a method in VASP, whose static constant erred by about 25% against measured oxides. That one was 1.6 to 1.8 times too high for five of nine films with much La or Zr, and only 0.4 to 0.6 of the four highest measured constants, those of Nb₂O₅, SrTa₂O₆, LaLuO₃ and a bismuth borate.", "electronic_dielectric_constant": 3.91, "static_dielectric_constant": 14.4, "mean_born_charges_e": {"Hf": 4.86, "O": -2.3, "Si": 3.54, "Zr": 4.94}}, "run_times": ["r²SCAN+rVV10 relaxation, perturbation theory with a field and Allen–Feldman sums in our DFT code (99 atoms): 688 s on 16 vCPUs (AMD EPYC)."]}